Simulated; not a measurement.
{"formula": "CaSiO3", "space_group": "C2/c", "property": "surface energy and band edges", "of": {"face": "(1 0 -1)", "termination": "O, with Ca at 1.09 Å beneath it as cut"}, "method": {"name": "r²SCAN on a slab, with HSE06 for the band edges that are marked so", "program": "dft", "known_error": "In our tests on ten faces, ionisation energies were on average 0.4 eV off in HSE06 and 0.8 in r²SCAN, and up to 1.1 and 1.7 too low (MgO), and seven faces' affinities 0.3 and 0.4 eV off on average, and up to 0.9 and 1.2; the surface energy is untested."}, "notes": ["The band edges are the crystal's own, and leave out the face's states in the gap.", "The cut isn't flat, but goes round some atoms.", "The cut breaks 18.5 Ca–O (2.30 to 2.61 Å) bonds per nm², for the two new faces together.", "The slab is bare and stoichiometric. A learned potential (PET-OMat) chose its cut and starting positions, from which r²SCAN relaxed it, with its middle held. A reconstruction may have been missed.", "The remaining notes are on the crystal's structure and ground state.", "A real form can lie above another if it is made at high pressure or temperature. DFT can also misrank two forms, as r²SCAN puts rutile above anatase, and hcp Co above bcc.", "The gap in r²SCAN is typically 20 to 30% too narrow, by our tests."], "caution": "The crystal's structure or ground state is in some doubt; see the notes after the results.", "structure": {"cell": {"a": 11.806, "b": 6.846, "c": 10.513, "beta": 111.26}, "sites": [["Ca", "4c", 0.25, 0.25, 0], ["Ca", "8f", 0.0869, 0.2407, 0.499], ["Si", "4e", 0, 0.8407, 0.25], ["Si", "8f", 0.1281, 0.4528, 0.2447], ["O", "4e", 0, 0.3581, 0.25], ["O", "8f", 0.0499, 0.0558, 0.8948], ["O", "8f", 0.1116, 0.3061, 0.7477], ["O", "8f", 0.1277, 0.4043, 0.096], ["O", "8f", 0.2293, 0.3989, 0.3876]], "relaxed_in": "r²SCAN", "starting_structure": "a measured one from the Crystallography Open Database", "slab": {"atoms": 150, "thickness_A": 22.9, "surface_cell": {"a": 6.85, "b": 12.65, "gamma": 90.0}}}, "values": {"surface_energy_J_per_m2": 0.78, "ionisation_energy_eV": 7.74, "electron_affinity_eV": 2.28, "ionisation_energy_hse06_eV": 8.54, "electron_affinity_hse06_eV": 1.99, "gap_at_face_eV": 4.79, "filled_surface_states_above_valence_top_eV": 0.66, "tensile_surface_stress_averaged_over_directions_N_per_m": 0.0, "outer_atoms_move_out_from_slab_middle_A": {"O": -0.16}}, "ground_state": {"method": "r²SCAN", "program": "dft", "energy_above_hull_meV_per_atom": 17, "magnetic_order": "none"}, "notes_on_the_results": {"notes": ["The remaining notes are on the crystal's structure and ground state.", "The crystal lies 17 meV per atom above another structure of this formula, a measured one (COD 9005777) in space group P-1."]}, "run_times": {"this_property": ["The learned potential PET-OMat, first guess at the structure, which DFT may not use (30 atoms): 9 s on 4 vCPUs (Intel Xeon).", "The learned potential PET-OMat, screening and relaxations of candidate slabs, 4 runs: from 4.9 min (at most 128 atoms, 1 face) to 20 min (at most 128 atoms, 13 faces) on 16 vCPUs (AMD EPYC), summing to 40 min.", "r²SCAN relaxation in a fixed cell, 8 runs (cell with vacuum): from 27 s (60 atoms, 6 k-points, 8 steps) to 2.5 min (180 atoms, 4 k-points, 5 steps) on 16 vCPUs, summing to 9.2 min.", "r²SCAN single point, 12 runs: from 16 s (60 atoms, 20 k-points) to 1.8 min (180 atoms, 4 k-points, cell with vacuum) on 16 vCPUs, summing to 7.8 min.", "r²SCAN single point, 2 runs (30 atoms): 13 s (30 k-points) and 24 s (36 k-points) on 4 vCPUs.", "r²SCAN single point (60 atoms, 6 k-points, cell with vacuum): 3 s on one H100 GPU.", "r²SCAN single point with band energies, 4 runs (cell with vacuum): from 77 s (90 atoms, 6 k-points, bands at 17 k-points) to 4.7 min (180 atoms, 4 k-points, bands at 14 k-points) on 16 vCPUs (AMD EPYC), summing to 11 min.", "r²SCAN single point with band energies, 2 runs (30 atoms, bands at 1 k-point): 12 s (15 k-points) and 15 s (18 k-points) on 4 vCPUs (AMD EPYC).", "HSE06 single point with band energies (30 atoms, 15 k-points, bands at 1 k-point): 24 s on 16 vCPUs (AMD EPYC).", "HSE06 single point, 2 runs (2 k-points, cell with vacuum): 13 min (90 atoms) and 85 min (120 atoms) on 32 vCPUs (AMD EPYC).", "HSE06 single point, 2 runs (60 atoms, 4 k-points, cell with vacuum): 25 to 36 min each on 16 vCPUs (AMD EPYC).", "Together these used 86 vCPU-hours and 3 s of an H100.", "These runs were for 4 cuts of its faces together."]}}